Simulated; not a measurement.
{"formula": "MgZn2P2", "space_group": "P-3m1", "property": "infrared spectrum", "method": {"name": "r²SCAN, from the harmonic vibrations at Γ and the Born charges", "program": "dft", "known_error": "In our tests of r²SCAN on 200 measured infrared and Raman lines of 41 crystals, half of the frequencies were within 1.6% and nine in ten within 7%, soft ones worst, but no intensity was compared with a measurement."}, "notes": ["By symmetry, the optical modes are 2A1g + 2Eg, seen in Raman spectra alone; and 2A2u + 2Eu, seen in infrared spectra alone.", "Only a few kinds of bond are examined in naming a mode's motion, so it may also stretch others.", "The lines are at their harmonic, transverse frequencies. Stability away from Γ wasn't calculated. Intensities are areas, averaged over directions and for a mole of the formula as it's written. A relative one has the largest as 100, and is null where symmetry forbids the line. Brackets give the direction of the field that is absorbed. Only the main shares of the kinetic energy are given."], "structure": {"cell": {"a": 3.922, "c": 6.484}, "sites": [["Mg", "1a", 0, 0, 0], ["Zn", "2d", "1/3", "2/3", 0.3675], ["P", "2d", "1/3", "2/3", 0.7562]], "relaxed_in": "r²SCAN", "starting_structure": "a calculated one, made by putting other elements into a structure from the Materials Project or the Crystallography Open Database and relaxing it with the learned potential PET-OMat"}, "values": {"infrared_active_lines": 4, "strongest_line_cm-1": 254, "its_intensity_km_per_mol": 1734, "total_intensity_km_per_mol": 3360, "highest_polar_longitudinal_frequency_cm-1": 344, "lines": [{"frequency_cm-1": 99, "symmetry": "Eg", "relative_intensity": null, "raman_active": true, "kinetic_energy": "Zn 73%, P 27%"}, {"frequency_cm-1": 136, "symmetry": "A1g", "relative_intensity": null, "raman_active": true, "kinetic_energy": "Zn 99%"}, {"frequency_cm-1": 152, "symmetry": "Eu (⊥ c)", "relative_intensity": 25, "raman_active": false, "kinetic_energy": "Mg 87%"}, {"frequency_cm-1": 194, "symmetry": "A2u (∥ c)", "relative_intensity": 64, "raman_active": false, "kinetic_energy": "P 68%, Mg 16%, Zn 16%", "motion": "stretches Zn–P"}, {"frequency_cm-1": 254, "symmetry": "Eu (⊥ c)", "relative_intensity": 100, "raman_active": false, "kinetic_energy": "P 71%, Zn 28%", "motion": "stretches Zn–P"}, {"frequency_cm-1": 256, "symmetry": "A2u (∥ c)", "relative_intensity": 5, "raman_active": false, "kinetic_energy": "Mg 73%, Zn 24%"}, {"frequency_cm-1": 267, "symmetry": "Eg", "relative_intensity": null, "raman_active": true, "kinetic_energy": "P 73%, Zn 27%", "motion": "stretches Zn–P"}, {"frequency_cm-1": 302, "symmetry": "A1g", "relative_intensity": null, "raman_active": true, "kinetic_energy": "P 99%", "motion": "stretches Zn–P"}]}, "ground_state": {"method": "r²SCAN", "program": "dft", "energy_above_hull_meV_per_atom": 0, "magnetic_order": "none"}, "notes_on_the_results": {"notes": ["The Born charges, as means over directions and each element's atoms, are 2.93 for Mg, 1.80 for Zn and −3.27 for P.", "The remaining notes are on the crystal's structure and ground state.", "At its size, the gap in r²SCAN is typically 20 to 40% too narrow, by our tests, and can be under half the real one."]}, "run_times": {"this_property": ["r²SCAN DFPT Γ-point phonons, permittivity and Born charges with their ground state (5 atoms, 240 k-points, 648-point k-mesh for the density and further k-points of its own for the field's response): 55 s on 4 vCPUs (Intel Xeon 6975P-C)."]}}